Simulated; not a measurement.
{"formula": "Sr2Mn2OSe2F2", "space_group": "I4/mmm", "property": "magnetocrystalline anisotropy and orbital moments", "method": {"name": "r²SCAN with spin–orbit coupling, in the projected form, by second variation, without the spins' canting", "program": "dft", "known_error": "On insulators with first-row d³ or high-spin d⁵ ions in our tests, it missed the measured anisotropy by up to 0.35 meV per magnetic atom. On eight of those in the DFT code, second variation missed by up to 0.13 meV, which was half of that crystal's measured value, and gave the wrong sign for one with a tiny anisotropy. r²SCAN has no unique form for spins that can tilt. On 60 random magnets with small cells, in the DFT code but with older PAW data and coarser k-meshes, the spin–orbit part in its multicollinear form, which we trust less, differed from the projected form's by a median of 21%, and had the other sign for 6."}, "notes": ["These values belong to the calculated collinear order, which may well not be the real one, and another order would have others.", "In the calculated order, spins are opposed in all of the Mn–Mn pairs at 2.92 Å and in none at 4.13 Å. The real crystal's pattern can be another.", "The anisotropy is for 0 K, and includes the dipolar energy. We haven't tested the orbital moments against measurements.", "The remaining notes are on the crystal's structure and ground state.", "r²SCAN can choose the wrong magnetic order, or give one to a crystal that really has none."], "caution": "Some of these results are doubtful; see the notes after them.", "structure": {"cell": {"a": 4.128, "c": 18.972}, "sites": [["Sr", "4e", 0, 0, 0.1767], ["Mn", "4c", 0, 0.5, 0], ["O", "2a", 0, 0, 0], ["Se", "4e", 0, 0, 0.4002], ["F", "4d", 0, 0.5, 0.25]], "relaxed_in": "r²SCAN", "starting_structure": "a calculated one from the Materials Cloud three-dimensional crystals database, as copied in the data set Massive Atomic Diversity"}, "values": {"anisotropy_constant_MJ_per_m3": 0.1, "anisotropy_energy_meV_per_magnetic_atom": 0.053, "easy_axis": "c", "direction_is_clear_of_the_known_error": false, "orbital_moments_μB": {"spins along c": {"Mn": 0.003}, "spins along a": {"Mn": 0.008}}}, "ground_state": {"method": "r²SCAN", "program": "dft", "energy_above_hull_meV_per_atom": 0, "magnetic_order": "antiferromagnetic"}, "notes_on_the_results": {"notes": ["Spin–orbit coupling is added to the collinear state by second variation. In r²SCAN the spin moments within atomic spheres are Mn ±3.94 μB. Without spin–orbit coupling, and on a rough k-mesh, the gap is about 1.5 eV.", "The easy axis comes out as c. Spins at right angles to it, along a, cost 0.053 meV per magnetic atom more, so K = 0.104 MJ/m³. In our tests on insulators semilocal functionals have missed by as much as this K, so which direction is easiest is in some doubt.", "In meV per magnetic atom, the energy along a less that along c is made of −0.029 from spin–orbit coupling in second variation and +0.082 from the dipolar fields between the atoms (without a sample's shape). Half the change in each element's spin–orbit energy is Sr −0.001, Mn −0.006, O +0.006, Se −0.028, F +0.000. That splits what two elements cause together equally between them, and would add up to the first part if second order were exact.", "Orbital moments are means over a site's atoms, projected on orthogonalised (Löwdin) atomic orbitals, in second variation, and positive where parallel to the atom's spin.", "The dipolar part is summed over the spin density of the run without spin–orbit coupling. It leaves out each atom's field on itself, taking an atom to be all the points that lie nearest to it. With touching spheres as the atoms, it would be +0.098 meV per magnetic atom, in place of +0.082.", "In its projected form, r²SCAN sees the spin density only along the direction that is being tested, so a tilt of the spins away from that direction has no exchange field. Symmetry lets the spins cant when they lie along some of these directions. The projected form leaves out the energy of that canting, which can exceed the whole anisotropy, and reverse its sign. Second variation in the multicollinear form, which includes canting but can also give an ion a false anisotropy, above all one of spin ½, would make the whole energy along a less that along c +0.043 meV per magnetic atom, in place of +0.053.", "The finest k-mesh has 512 points, with a smearing of 0.05 eV. The directions are compared by their free energies at that smearing. The PAW data and the cutoff, of 627 eV, are the defaults of the DFT code.", "The remaining notes are on the crystal's structure and ground state.", "Without a U, the gap in r²SCAN of a compound with moments on an open d shell can be several times too narrow."]}, "run_times": {"this_property": ["r²SCAN single point (9 atoms, 64 k-points, spin-polarised): 16 s on 4 vCPUs (Intel Xeon).", "NumPy and SciPy, dipolar sum over the spin density: 8 s on 4 vCPUs (Intel Xeon).", "r²SCAN single point with force-theorem magnetic anisotropy, continued from the converged state, 3 runs (9 atoms, 64 k-points, spin-polarised): from 23 s to 95 s (512-point k-mesh for the non-self-consistent bands) on 4 vCPUs (Intel Xeon), summing to 3.2 min.", "Together these used 14 vCPU-minutes."]}}